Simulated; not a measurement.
{"material": "amorphous SiO₂/largely crystalline HfO₂ with an oxide layer of 50% Pr and 50% Zr", "family": "dipole layers between amorphous silica and largely crystalline hafnia", "design": {"dopant": "Zr", "codopant": "Pr", "share": 50}, "added_cations_1e14_per_cm2": {"Pr": 3.63, "Zr": 3.63}, "method": "Learned potentials made this structure. NEP89 quenched the two films, and PET-MAD relaxed them, and then, with every mass set to 25 u, melted the middle of the stack at 5000 K, held it at 3200 K for 4.5 ps, cooled it to 1400 K in 9 ps and then to 100 K, and relaxed it. r²SCAN in our DFT code at 500 eV (PAW, Γ point, dipole correction) then relaxed it for up to 12 steps, towards 0.12 eV/Å. Atoms tagged 0 stayed where the potentials put them, and those tagged 2 moved as one body. The undoped stacks' and crystalline oxides' values were calculated beforehand in our DFT code, with the same PAW files. A threshold shift is the vacuum step of a blank, which is the same stack with a layer of HfO₂, less this stack's. The learned potential is poor for open 4f shells, so it melted La in place of Pr, and only the DFT relaxation tells the two apart. There Pr is trivalent, with its 4f electrons held in the core, so their levels are left out of the gap.", "check_against_measurements": "This method missed its check: for six elements, differences between mean shifts were 0.32 V off, where 0.25 was allowed and predicting no change gives 0.44. That supports a large change's direction, and not its size. The other quantities are unchecked. No measured shift was compared for Pr. No measured shift was compared for Zr.", "limits": "There is no silicon channel, gate metal or fixed charge, and the layer was put at the interface by hand. The potentials have no explicit long-range electrostatics. PET-MAD's energies favour large dipoles more than r²SCAN's do, so it probably exaggerates differences between layers. The slab's free faces can set its gap. The melt's height is fixed by an assumed volume for each oxide, which the added thickness mostly repeats.", "note": "This is one small glass. Its step scatters from glass to glass by 0.6 to 1.2 V, depending on the layer, so only the mean of many is a prediction. A state's shares are as our DFT code divides it among the atoms, and another division would give other shares.", "caution": "Some of these results are doubtful; see the notes after them.", "zero_of_the_shifts": "The blank only adds HfO₂ to HfO₂, which should shift nothing, yet its vacuum step lies 0.26 ± 0.05 V from that of the stack with no layer, for an unknown cause. So the zero of these shifts is unsure by about that much, and those from the blank were mostly more negative than the measured ones.", "threshold_shift_of_all_cells_V": {"mean": -0.477, "standard_error": 0.066, "cells": 127, "mean_from_the_stack_with_no_layer": -0.214}, "r2SCAN": {"vacuum_step_hafnia_less_silica_eV": -0.78, "slab_gap_eV": 4.252, "highest_filled_state_shares": {"O": 0.96, "Si": 0.0, "Hf": 0.03, "Pr": 0.0, "Zr": 0.01}, "lowest_empty_state_shares": {"O": 0.41, "Si": 0.01, "Hf": 0.51, "Pr": 0.05, "Zr": 0.02}, "threshold_shift_V": -1.061, "largest_force_left_eV_per_angstrom": 0.111, "dopants": {"Pr": {"effective_coordination_number": 4.98, "oxygen_bond_angstrom": 2.415, "share_of_its_oxygens_on_Si": 0.59, "share_of_its_oxygens_on_Hf": 0.35}, "Zr": {"effective_coordination_number": 5.68, "oxygen_bond_angstrom": 2.108, "share_of_its_oxygens_on_Si": 0.24, "share_of_its_oxygens_on_Hf": 0.71}}, "Si_O_Si_bridges": 41, "oxygens_on_one_Si": 14, "O_O_bonds": 0}, "structure_from_the_learned_potentials": {"cell_angstrom": [10.5, 10.5, 30.0], "elements": "O Si O Si O O Si Si O Si O Si O O O O Si O O O O Si Si O O O Si O O O O O Si O O O O Si O O O O Si O O Si Si Si O O O Si O O Si O O O O O O Si Si O O O O O Si Si Si Si O Hf O O Hf O O O Hf Hf O O O Hf O Hf O Hf O O Hf O O O O Hf O O O O O Hf Hf O O Hf Hf O O Hf Hf O Hf O O Hf O O O O O O O O Hf O Hf O Hf O O O O O O Hf O O O Hf Hf Hf O Pr O O Pr O O O O Pr O Zr Zr O O O Zr O O Pr Zr O", "tags": "0011100001111100010101111001100101010111011010111111001101100000000000111122222221121211112122221211111121212222222221211112222111221212111121111111111111111111111111", "positions_angstrom": [[10.264, 2.8, 5.704], [2.263, 7.018, 7.249], [1.444, 8.624, 14.574], [6.22, 1.929, 11.658], [4.987, 8.268, 13.646], [3.798, 2.827, 8.494], [10.419, 5.594, 7.744], [8.931, 3.667, 6.213], [3.517, 6.931, 6.246], [1.243, 1.846, 11.854], [6.704, 0.816, 10.608], [3.797, 2.242, 10.062], [7.576, 2.581, 12.289], [4.089, 0.622, 10.191], [2.628, 7.058, 8.829], [5.298, 7.05, 8.07], [6.586, 6.3, 8.662], [5.636, 8.998, 11.027], [7.691, 7.498, 8.727], [8.846, 6.935, 10.962], [1.378, 5.684, 7.066], [0.293, 8.839, 15.747], [5.928, 1.128, 14.474], [8.915, 2.669, 10.139], [0.569, 0.54, 11.125], [4.754, 1.205, 6.552], [3.985, 2.627, 6.889], [5.086, 2.869, 10.92], [9.639, 7.759, 15.504], [5.816, 10.239, 8.523], [1.142, 0.468, 6.335], [4.529, 1.568, 15.209], [9.658, 3.0, 8.775], [1.904, 1.443, 13.247], [2.437, 2.69, 6.341], [10.38, 10.442, 15.581], [10.167, 6.987, 8.521], [7.579, 6.003, 11.352], [1.558, 6.154, 11.314], [0.944, 8.816, 17.222], [7.506, 3.908, 5.427], [1.701, 8.64, 10.865], [5.531, 10.322, 10.103], [3.308, 9.922, 7.645], [2.336, 5.284, 18.781], [5.055, 7.336, 6.482], [0.631, 9.698, 10.244], [9.095, 7.67, 9.526], [6.668, 5.556, 10.097], [10.444, 2.885, 12.155], [9.615, 9.096, 10.065], [5.205, 7.828, 12.118], [1.452, 8.335, 6.741], [1.031, 9.946, 8.741], [2.473, 7.201, 10.499], [2.356, 2.496, 10.801], [5.306, 8.948, 6.259], [3.92, 7.194, 11.308], [6.504, 6.752, 12.294], [5.923, 6.235, 5.617], [10.247, 4.506, 8.927], [1.723, 9.815, 7.32], [6.281, 4.722, 6.188], [6.855, 5.044, 7.678], [4.933, 3.802, 6.26], [8.547, 2.899, 7.596], [9.44, 5.187, 6.523], [0.447, 2.175, 8.19], [0.943, 2.064, 6.62], [4.836, 10.209, 7.217], [0.614, 4.754, 15.773], [8.94, 3.221, 11.652], [4.493, 7.066, 16.48], [0.599, 9.197, 19.157], [0.58, 6.334, 24.51], [0.575, 8.776, 24.571], [9.33, 2.388, 24.148], [2.326, 6.383, 22.551], [4.076, 6.333, 24.508], [2.327, 1.136, 22.567], [2.326, 7.629, 24.14], [3.882, 5.24, 16.03], [5.141, 4.741, 14.734], [9.326, 9.108, 22.758], [7.613, 7.726, 20.841], [5.829, 2.388, 24.149], [4.124, 2.682, 21.055], [5.724, 1.36, 20.493], [9.562, 2.739, 19.048], [3.783, 3.884, 19.377], [5.824, 6.387, 22.55], [7.399, 2.463, 20.366], [0.579, 4.971, 23.033], [2.327, 3.854, 22.751], [7.578, 8.776, 24.573], [0.577, 3.533, 24.567], [7.517, 10.447, 20.898], [9.327, 7.632, 24.141], [2.149, 0.069, 18.912], [4.084, 10.424, 20.865], [9.175, 10.421, 18.848], [4.142, 10.182, 16.938], [1.819, 2.932, 19.593], [9.278, 6.598, 20.465], [4.077, 10.222, 23.049], [5.723, 4.469, 19.252], [9.33, 6.384, 22.554], [0.521, 4.162, 18.552], [7.578, 10.224, 23.051], [5.829, 3.858, 22.754], [7.578, 1.091, 24.526], [2.328, 2.386, 24.149], [0.577, 10.223, 23.05], [9.331, 3.854, 22.749], [7.58, 4.97, 23.03], [0.58, 1.089, 24.526], [4.075, 8.774, 24.569], [9.107, 1.247, 20.383], [4.078, 1.088, 24.524], [2.582, 8.106, 19.324], [4.006, 5.545, 20.804], [9.343, 5.271, 18.933], [0.179, 5.748, 16.991], [5.828, 9.112, 22.761], [7.581, 3.533, 24.564], [5.828, 1.14, 22.567], [5.826, 7.63, 24.14], [7.328, 8.823, 17.134], [7.369, 8.944, 19.224], [6.903, 2.319, 17.676], [4.077, 4.97, 23.032], [2.326, 9.109, 22.758], [7.676, 5.135, 20.893], [9.328, 1.135, 22.568], [0.488, 7.813, 20.668], [7.575, 6.336, 24.504], [7.152, 6.504, 18.576], [2.464, 1.294, 20.478], [0.848, 3.391, 16.638], [4.085, 3.628, 17.264], [4.077, 3.531, 24.565], [7.68, 3.965, 18.835], [2.142, 6.512, 20.442], [6.034, 6.316, 20.311], [5.545, 1.169, 12.908], [2.358, 0.349, 15.116], [10.084, 4.883, 14.522], [4.155, 1.739, 18.963], [8.344, 0.544, 16.554], [9.318, 7.92, 18.781], [7.129, 2.094, 14.967], [8.47, 4.783, 12.024], [6.448, 10.209, 15.078], [0.717, 6.639, 13.35], [0.561, 5.23, 20.841], [5.084, 1.669, 17.222], [4.005, 9.499, 18.839], [5.391, 8.134, 19.537], [0.519, 0.279, 20.835], [7.224, 6.738, 15.455], [5.914, 8.175, 15.606], [5.999, 0.084, 18.82], [2.041, 5.328, 15.106], [7.391, 4.468, 14.691], [8.63, 6.64, 17.123], [8.064, 4.609, 16.864]]}, "structure_after_r2SCAN": {"cell_angstrom": [10.5, 10.5, 30.0], "elements": "O Si O Si O O Si Si O Si O Si O O O O Si O O O O Si Si O O O Si O O O O O Si O O O O Si O O O O Si O O Si Si Si O O O Si O O Si O O O O O O Si Si O O O O O Si Si Si Si O Hf O O Hf O O O Hf Hf O O O Hf O Hf O Hf O O Hf O O O O Hf O O O O O Hf Hf O O Hf Hf O O Hf Hf O Hf O O Hf O O O O O O O O Hf O Hf O Hf O O O O O O Hf O O O Hf Hf Hf O Pr O O Pr O O O O Pr O Zr Zr O O O Zr O O Pr Zr O", "tags": "0011100001111100010101111001100101010111011010111111001101100000000000111122222221121211112122221211111121212222222221211112222111221212111121111111111111111111111111", "positions_angstrom": [[10.264, 2.8, 5.704], [2.263, 7.018, 7.249], [1.0, 8.582, 14.398], [6.172, 1.915, 11.619], [4.76, 8.229, 13.51], [3.798, 2.827, 8.494], [10.419, 5.594, 7.744], [8.931, 3.667, 6.213], [3.517, 6.931, 6.246], [1.203, 1.862, 11.829], [6.688, 0.773, 10.619], [3.78, 2.259, 10.059], [7.528, 2.538, 12.297], [4.07, 0.64, 10.17], [2.628, 7.058, 8.829], [5.298, 7.05, 8.07], [6.586, 6.3, 8.662], [5.556, 8.957, 10.961], [7.691, 7.498, 8.727], [8.815, 6.925, 10.971], [1.378, 5.684, 7.066], [-0.216, 8.787, 15.511], [5.506, 1.114, 14.361], [8.864, 2.681, 10.118], [0.536, 0.57, 11.071], [4.754, 1.205, 6.552], [3.985, 2.627, 6.889], [5.1, 2.898, 10.851], [9.192, 7.655, 15.252], [5.816, 10.239, 8.523], [1.142, 0.468, 6.335], [4.078, 1.515, 15.034], [9.658, 3.0, 8.775], [1.772, 1.442, 13.237], [2.437, 2.69, 6.341], [9.844, 10.374, 15.302], [10.167, 6.987, 8.521], [7.522, 6.011, 11.334], [1.429, 6.17, 11.252], [0.398, 8.83, 17.004], [7.506, 3.908, 5.427], [1.719, 8.659, 10.855], [5.492, 10.314, 10.094], [3.308, 9.922, 7.645], [1.808, 5.233, 18.567], [5.055, 7.336, 6.482], [0.635, 9.701, 10.245], [9.097, 7.666, 9.531], [6.626, 5.557, 10.082], [10.402, 2.913, 12.102], [9.623, 9.081, 10.077], [5.106, 7.778, 12.022], [1.452, 8.335, 6.741], [1.031, 9.946, 8.741], [2.408, 7.18, 10.486], [2.345, 2.512, 10.804], [5.306, 8.948, 6.259], [3.885, 7.082, 11.202], [6.444, 6.762, 12.264], [5.923, 6.235, 5.617], [10.247, 4.506, 8.927], [1.723, 9.815, 7.32], [6.281, 4.722, 6.188], [6.855, 5.044, 7.678], [4.933, 3.802, 6.26], [8.547, 2.899, 7.596], [9.44, 5.187, 6.523], [0.447, 2.175, 8.19], [0.943, 2.064, 6.62], [4.836, 10.209, 7.217], [0.143, 4.663, 15.594], [8.881, 3.204, 11.643], [4.026, 6.96, 16.24], [0.067, 9.141, 18.972], [0.022, 6.261, 24.281], [0.016, 8.702, 24.343], [8.771, 2.314, 23.92], [1.767, 6.31, 22.322], [3.517, 6.259, 24.28], [1.768, 1.062, 22.338], [1.767, 7.556, 23.912], [3.457, 5.133, 15.758], [4.708, 4.66, 14.461], [8.768, 9.035, 22.53], [7.064, 7.675, 20.636], [5.27, 2.314, 23.92], [3.589, 2.624, 20.824], [5.186, 1.305, 20.279], [9.038, 2.692, 18.882], [3.261, 3.834, 19.138], [5.265, 6.314, 22.322], [6.857, 2.407, 20.198], [0.02, 4.897, 22.804], [1.768, 3.78, 22.523], [7.019, 8.702, 24.345], [0.019, 3.459, 24.339], [6.958, 10.384, 20.674], [8.768, 7.558, 23.913], [1.614, 0.027, 18.678], [3.536, 10.361, 20.634], [8.613, 10.384, 18.634], [3.606, 10.104, 16.73], [1.302, 2.889, 19.385], [8.733, 6.551, 20.255], [3.518, 10.149, 22.821], [5.202, 4.439, 19.034], [8.771, 6.31, 22.326], [-0.008, 4.11, 18.375], [7.02, 10.15, 22.823], [5.27, 3.785, 22.525], [7.02, 1.017, 24.298], [1.769, 2.312, 23.921], [0.018, 10.149, 22.821], [8.772, 3.78, 22.521], [7.022, 4.896, 22.802], [0.022, 1.015, 24.297], [3.516, 8.701, 24.341], [8.55, 1.188, 20.174], [3.52, 1.015, 24.296], [2.016, 8.059, 19.117], [3.463, 5.481, 20.588], [8.82, 5.229, 18.728], [-0.317, 5.659, 16.8], [5.27, 9.039, 22.533], [7.022, 3.459, 24.335], [5.269, 1.066, 22.338], [5.268, 7.557, 23.912], [6.902, 8.767, 16.936], [6.832, 8.883, 19.014], [6.419, 2.233, 17.558], [3.518, 4.896, 22.804], [1.767, 9.035, 22.53], [7.136, 5.08, 20.668], [8.769, 1.061, 22.34], [-0.047, 7.748, 20.481], [7.017, 6.262, 24.276], [6.654, 6.492, 18.38], [1.925, 1.246, 20.25], [0.361, 3.296, 16.457], [3.634, 3.569, 17.04], [3.518, 3.458, 24.337], [7.161, 3.908, 18.652], [1.602, 6.444, 20.224], [5.487, 6.264, 20.094], [5.34, 1.164, 12.77], [1.872, 0.276, 15.131], [9.613, 4.793, 14.353], [3.612, 1.689, 18.735], [7.87, 0.484, 16.381], [8.816, 7.878, 18.589], [6.679, 2.097, 14.891], [8.354, 4.754, 11.966], [5.994, 10.206, 15.012], [0.35, 6.577, 13.231], [0.023, 5.157, 20.608], [4.625, 1.592, 17.044], [3.455, 9.431, 18.638], [4.844, 8.063, 19.303], [-0.032, 0.203, 20.602], [6.774, 6.669, 15.297], [5.476, 8.108, 15.474], [5.441, 0.012, 18.595], [1.57, 5.241, 14.921], [6.993, 4.422, 14.503], [8.158, 6.584, 16.937], [7.554, 4.543, 16.69]]}, "notes_on_the_results": {"known_limit": "Where our DFT code holds a lanthanide's 4f shell in the core, it uses pslibrary's PAW files with an added f projector. That projector was set by agreement with VASP, so a repeat in VASP isn't wholly independent. "}, "run_times": ["melt and quench of 2 cells with the learned potential PET-MAD, 64 runs (166 atoms): 2,256 to 5,454 s each on 4 vCPUs (AMD EPYC, Intel Xeon).", "r²SCAN relaxation in our DFT code, 128 runs (166 atoms): 138 to 1,035 s each on 16 vCPUs (AMD EPYC, Intel Xeon).", "HSE06 single point in our DFT code, 4 runs (166 atoms): 427 to 1,024 s each on 16 vCPUs (AMD EPYC, Intel Xeon)."]}